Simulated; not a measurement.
{"title": "First ligand exchange, on θ-TaN(0001), with a full layer of NH in the places of the next N: AlMe₃ monomer binds at N–H and loses Me as CH₄", "sort": "first ligand exchange", "process": "Steps of this sort occur in a precursor's half-cycle of atomic layer deposition. These molecules and this surface are one of many combinations that were calculated for comparison, and need not be a working process.", "equation": "N–H* + AlMe₃ → N–AlMe₂* + CH₄", "notation": "A star marks what is bound to the surface. Me is methyl. AlMe₃ arrives as a monomer. Such compounds can form dimers or chains, and the energies leave out what it takes to part those.", "surface": "θ-TaN(0001), with a full layer of NH in the places of the next N", "molecules": ["AlMe₃, trimethylaluminium (TMA)", "CH₄, methane"], "series": [{"series": "on several surfaces: AlMe₃ monomer binds at X–H and loses Me as CH₄", "what_changes": "the surface", "here": "θ-TaN(0001), with a full layer of NH in the places of the next N"}, {"series": "on θ-TaN(0001), with a full layer of NH in the places of the next N: MMe₃ binds at N–H and loses Me as CH₄", "what_changes": "the central atom M", "here": "Al (monomer)"}], "method": {"slab": "The slab was cut from the bulk crystal, with 7 atomic layers, and Ta outermost on both sides. The lowest 3 are held at the bulk's places. The cell has r²SCAN+rVV10's own lattice constants. θ-TaN has the structure of WC, and isn't the usual hexagonal phase, ε. Barrier films are mostly cubic or amorphous. The full, ordered layer is an idealised ending. For this record DFT relaxed all but the 36 held atoms of the slab's 108 (Ta₄₈N₄₈H₁₂), in a periodic cell of 10.15 by 10.15 Å at 120° (0.89 nm²) that is 27.5 Å high.", "dft": "Plane-wave PAW DFT in our DFT code, with a cutoff of 510 eV (around which the plane waves fade out), a 3×3 mesh of k-points shifted from Γ by 0.5 and 0.5 of a step, Gaussian smearing of 0.2 eV and a dipole correction. Each gas is one molecule in a box, at the same cutoff. Structures were converged on r²SCAN+rVV10's own forces, to 0.03 eV/Å unless a doubt says otherwise, by our optimiser, in which a learned potential only chooses the next point. Each energy is then a single point with a search for lower electronic states, magnetic ones included. The values in rev-vdW-DF2 and RPBE are such single points on r²SCAN+rVV10's structures, and not those methods' own minima or saddles. RPBE has no dispersion term, so can put a state that dispersion binds, as it does a large adsorbed molecule, far too high.", "search": "Paths were searched with the potential PET-MAD (PET-MAD-S 1.6, learned from r²SCAN without spin), with D3(BJ) added. From 8 choices of reacting atoms it relaxed 204 poses with the bonds half made, tried to climb from 22 of them to saddles, and drove the bonds from 20 other starts, and found 42 paths, repeats included. The choices were of these sorts: at an NH bonded to three Ta, with that group's own hydrogen; at an NH bonded to three Ta, with the proton of a neighbour, an NH bonded to three Ta; at an NH bonded to three Ta, with that group's own hydrogen, from a start that also touches an NH bonded to three Ta. A second learned potential made 142 further searches for saddles and relaxed 200 poses of the adsorbed gas. 8 of the lowest paths were then tried in DFT. The record gives one that runs downhill from the gas if there is one, and otherwise the lowest, preferring those without side reactions. Each saddle has a negative curvature in DFT, and was followed down on both sides. A lower path, or another reaction altogether, may exist. Any barrier between the gas and the path's start wasn't searched for in DFT.", "zero_point_terms": "They are harmonic, from the vibrations of 16 atoms at and around the reacting bonds, with all the others held. Each is for r²SCAN+rVV10's own states, and needn't suit a method whose value is between others. None is given for a value whose free molecule isn't wholly among those atoms.", "warnings": "The optimiser's points go through the program's interface for dynamics, which can warn of a trajectory's energy whenever the search jumps to an unrelated structure. A real change of electronic state at a given structure shows against its single point, and is then listed as a doubt."}, "known_errors": ["This sort of step missed our check against measurements. Against 4 measured apparent activation energies, of silanes with silica's OH and of water with Al–CH₃, with zero-point terms added, r²SCAN+rVV10 was off by 0.27 eV on average (31% of their mean size), and too low in 2. On the same structures the error was 0.26 eV (30%) in HSE06-D3(BJ), 0.28 eV (33%) in rev-vdW-DF2, 0.48 eV (56%) in RPBE. Of 5 differences over 0.3 eV between those cases, r²SCAN+rVV10 had the right sign in 3, and was off by 0.45 eV (55%) on average. One reference was measured in supercritical CO₂, and one is our slope through two measured rates. No barrier of a metal precursor, or on a nitride, was checked. As a rough test of energies, one molecule's ligand exchanges in r²SCAN+rVV10 released this share of a whole cycle's measured heat, which includes the film's condensation: 72% for Al₂O₃.", "In 97 random steps of this kind, searched with one potential, a second search with twice the tries found a path more than 0.1 eV lower, or one with no barrier, in 16, where barriers averaged 0.9 eV. Three slower ones hadn't ended, and neither search can find a mechanism that wasn't among its routes.", "On our structures, mostly of non-metals, VASP's single points repeated 133 of r²SCAN+rVV10's barriers to 0.008 eV on average (1% of their mean size), and 159 reaction energies to 0.012 eV (1%). A finer k-mesh moved such values by under 0.01 eV on average (under 1%), and by 0.17 eV at most.", "Energies are electronic ones, extrapolated to no smearing, with no zero-point, thermal or entropy terms and no spin–orbit coupling. They hold for this slab and coverage, and the slab's size wasn't varied for this case."], "doubts": ["Some of these results are doubtful; see the notes after them."], "reacting_bonds": {"site_and_mechanism": "at an NH bonded to three Ta, with the proton of a neighbour, an NH bonded to three Ta", "bonds_to_form": ["H108–C114", "Al109–N85"], "bonds_to_break": ["N107–H108", "Al109–C114"]}, "outcome": "One saddle was found on the path.", "values": [{"quantity": "barrier", "definition": "The energy of the saddle less that of the path's start.", "eV": {"r²SCAN+rVV10": 0.65, "rev-vdW-DF2": 0.61, "RPBE": 0.75}, "agreement": "The slab's 2 methods with dispersion span 0.04 eV, or 6% of r²SCAN+rVV10's value.", "zero_point_term_to_add_eV": {"r²SCAN+rVV10": -0.09}}, {"quantity": "saddle's energy from the gas"}, {"quantity": "reverse barrier", "definition": "The energy of the saddle less that of the path's end.", "eV": {"r²SCAN+rVV10": 1.74, "rev-vdW-DF2": 1.7, "RPBE": 1.94}, "agreement": "The slab's 2 methods with dispersion span 0.04 eV, or 2% of r²SCAN+rVV10's value.", "zero_point_term_to_add_eV": {"r²SCAN+rVV10": -0.1}}, {"quantity": "largest rise", "definition": "Each method's own largest rise from one state to a later one, between the reactants and the products, among the states that it calculated. In r²SCAN+rVV10 it's from the path's start to the saddle.", "eV": {"r²SCAN+rVV10": 0.65, "rev-vdW-DF2": 0.61, "RPBE": 1.21}, "agreement": "The slab's 2 methods with dispersion span 0.04 eV, or 6% of r²SCAN+rVV10's value.", "zero_point_term_to_add_eV": {"r²SCAN+rVV10": -0.09}}, {"quantity": "adsorption energy", "definition": "The energy of the path's start less that of the reactants apart. It's negative where the gas binds, before it reacts. Only places near the reacting sites were searched.", "eV": {"r²SCAN+rVV10": -1.01, "rev-vdW-DF2": -0.63}}, {"quantity": "reaction energy", "definition": "The energy of the products apart less that of the reactants apart. It's negative where the step releases energy. The surface after was relaxed from this path's end, and may not be in its lowest form.", "eV": {"r²SCAN+rVV10": -1.93, "rev-vdW-DF2": -1.55, "RPBE": -0.86}, "agreement": "The slab's 2 methods with dispersion agree on the sign, and span 0.38 eV, or 20% of r²SCAN+rVV10's value. RPBE, without dispersion, has the same sign as r²SCAN+rVV10."}, {"quantity": "reaction energy before anything leaves", "definition": "The energy of the path's end less that of the reactants apart.", "eV": {"r²SCAN+rVV10": -2.11, "rev-vdW-DF2": -1.73, "RPBE": -0.73}, "agreement": "The slab's 2 methods with dispersion agree on the sign, and span 0.38 eV, or 18% of r²SCAN+rVV10's value. RPBE, without dispersion, has the same sign as r²SCAN+rVV10."}, {"quantity": "desorption energy of what leaves", "definition": "The energy of the products apart less that of the path's end. It includes the surface's relaxation afterwards, and no barrier to it was searched for.", "eV": {"r²SCAN+rVV10": 0.18, "rev-vdW-DF2": 0.17, "RPBE": -0.12}, "agreement": "The slab's 2 methods with dispersion agree on the sign, and span 0.01 eV, or 6% of r²SCAN+rVV10's value. RPBE, without dispersion, has the opposite sign to r²SCAN+rVV10.", "zero_point_term_to_add_eV": {"r²SCAN+rVV10": -0.04}}], "rate_constants": {"about": "log₁₀ of rates in s⁻¹ over one saddle at one site, by harmonic transition-state theory. Each takes its method's energies, and r²SCAN+rVV10's quantum vibrations of the atoms that the zero-point terms cover, with those under 50 cm⁻¹ raised to that. The spread is that of the methods with dispersion. It isn't the whole error, since tunnelling, other paths, anharmonic motion and the other atoms' entropy are left out. None is given where a barrier is too low for the theory, or from a molecule that the method binds by under 3kT. They haven't been checked against measurements, and aren't rates of growth or etching.", "tables": [{"of": "From the path's start over the saddle. The molecule can desorb instead, so this doesn't rank gases by how readily they react.", "rates": [{"celsius": 100, "log10_per_second": {"r²SCAN+rVV10": 5.2, "rev-vdW-DF2": 5.7, "RPBE": null}, "spread_in_decades": 0.5}, {"celsius": 200, "log10_per_second": {"r²SCAN+rVV10": 6.8, "rev-vdW-DF2": 7.2, "RPBE": null}, "spread_in_decades": 0.4}, {"celsius": 300, "log10_per_second": {"r²SCAN+rVV10": 7.9, "rev-vdW-DF2": 8.2, "RPBE": null}, "spread_in_decades": 0.3}, {"celsius": 400, "log10_per_second": {"r²SCAN+rVV10": 8.6, "rev-vdW-DF2": 8.9, "RPBE": null}, "spread_in_decades": 0.3}]}, {"of": "Backwards from the path's end over the saddle. The molecule can desorb instead, so this doesn't rank gases by how readily they react.", "rates": [{"celsius": 100, "log10_per_second": {"r²SCAN+rVV10": -11.1, "rev-vdW-DF2": -10.6, "RPBE": null}, "spread_in_decades": 0.5}, {"celsius": 200, "log10_per_second": {"r²SCAN+rVV10": -6.5, "rev-vdW-DF2": -6.1, "RPBE": null}, "spread_in_decades": 0.4}]}]}, "notes": ["A separate search over sites and conformers found no product of this equation alone that lies more than 0.05 eV below this path's.", "In rev-vdW-DF2 the atoms' moments differ much from r²SCAN+rVV10's in the surface before the step, the path's start, the saddle, the path's end and the surface after the step.", "In RPBE the atoms' moments differ much from r²SCAN+rVV10's in the surface before the step, the path's start, the saddle, the path's end and the surface after the step."], "states": {"about": "All of these are r²SCAN+rVV10's, unless a key names another method. An atom's number is its place in the cell, and a bonded neighbour is any atom within about 1.3 times the sum of the covalent radii, which at a saddle can be a mere contact. Energies count from the surface before the step, with any arriving gas far away. An imaginary wavenumber is from DFT's curvature along a direction that the optimiser's model gave, so its size is a lower limit. Stiff vibrations are the harmonic ones above 1300 cm⁻¹, of the atoms around the reacting bonds alone. Atoms' moments are Hirshfeld's. Where a molecule has no bound empty level, its LUMO is a state of its box. The dipole is the whole cell's, and is positive where its positive end is on top.", "in_order": [{"state": "the surface before the step", "is": "a minimum", "lengths_Å": {"N107–H108": 1.01}, "stiff_vibrations_per_cm": [3526, 3528], "bonded_neighbours_Å": {"N85": "H86 1.01, Ta74 2.09, Ta77 2.09, Ta73 2.09", "N107": "H108 1.01, Ta73 2.09, Ta84 2.09, Ta76 2.09", "H108": "N107 1.01"}, "bader_charges_e": {"N85": -1.43, "N107": -1.43, "H108": 0.35}, "moments_muB": {"cell": 0.34, "N85": 0.02, "N107": 0.02, "H108": 0.0}, "work_function_eV": 2.92, "cell's_moment_by_method_muB": {"r²SCAN+rVV10": 0.3, "rev-vdW-DF2": 0.0, "RPBE": 0.0}, "dipole_e_Å": 1.13}, {"state": "the arriving gas", "is": "a molecule of AlC₃H₉", "lengths_Å": {"Al109–C114": 1.95}, "stiff_vibrations_per_cm": [1443, 1446, 3004, 3067, 3096], "bonded_neighbours_Å": {"Al109": "C110 1.95, C114 1.95, C118 1.95", "C114": "H115 1.09, H116 1.09, H117 1.10, Al109 1.95"}, "bader_charges_e": {"Al109": 2.35, "C114": -0.75}, "homo_lumo_gap_eV": {"r²SCAN+rVV10": 5.74}}, {"state": "the path's start", "is": "a minimum", "energy_eV": -1.01, "lengths_Å": {"H108–C114": 2.37, "Al109–N85": 3.29, "N107–H108": 1.05, "Al109–C114": 2.0}, "stiff_vibrations_per_cm": [1451, 1454, 2974, 3029, 3035, 3047, 3514], "bonded_neighbours_Å": {"N85": "H86 1.01, Ta77 2.08, Ta74 2.09, Ta73 2.11", "N107": "H108 1.05, Al109 2.05, Ta76 2.15, Ta73 2.16, Ta84 2.29", "H108": "N107 1.05, Ta84 2.08", "Al109": "C118 2.00, C110 2.00, C114 2.00, N107 2.05", "C114": "H117 1.10, H115 1.10, H116 1.10, Al109 2.00"}, "bader_charges_e": {"N85": -1.45, "N107": -1.62, "H108": 0.34, "Al109": 2.41, "C114": -0.67, "sum over the atoms from the gas": 0.03}, "moments_muB": {"cell": -0.37, "N85": -0.02, "N107": 0.01, "H108": 0.0, "Al109": 0.0, "C114": 0.0}, "work_function_eV": 4.45, "dipole_e_Å": 0.39, "other_bonds_since_the_reactants": "Ta84–H108 and N107–Al109 formed"}, {"state": "the saddle", "is": "a saddle", "lengths_Å": {"H108–C114": 1.52, "Al109–N85": 2.85, "N107–H108": 1.29, "Al109–C114": 2.16}, "angles_deg": {"N107–H108–C114": 160, "Al109–C114–H108": 54, "C114–Al109–N85": 157}, "imaginary_wavenumber_per_cm": 1296, "stiff_vibrations_per_cm": [1455, 1466, 1749, 2992, 3057, 3093, 3497], "bonded_neighbours_Å": {"N85": "H86 1.01, Ta77 2.10, Ta73 2.11, Ta74 2.11", "N107": "H108 1.29, Al109 1.95, Ta76 2.12, Ta84 2.14, Ta73 2.16", "H108": "N107 1.29, Al109 1.76", "Al109": "H108 1.76, N107 1.95, C110 1.99, C118 1.99, C114 2.16", "C114": "H115 1.09, H116 1.09, H117 1.10, Al109 2.16"}, "bader_charges_e": {"N85": -1.47, "N107": -1.75, "H108": 0.35, "Al109": 2.42, "C114": -0.53}, "moments_muB": {"cell": 0.32, "N85": 0.01, "N107": 0.0, "H108": 0.0, "Al109": 0.0, "C114": 0.0}, "work_function_eV": 3.84, "dipole_e_Å": 0.69, "other_bonds_since_the_reactants": "N107–Al109 formed"}, {"state": "the path's end", "is": "a minimum", "energy_eV": -2.11, "lengths_Å": {"H108–C114": 1.09, "Al109–N85": 2.04, "N107–H108": 2.94, "Al109–C114": 3.85}, "bonded_neighbours_Å": {"N85": "H86 1.03, Al109 2.04, Ta77 2.16, Ta73 2.17, Ta74 2.30", "N107": "Al109 1.89, Ta84 2.06, Ta76 2.08, Ta73 2.11", "H108": "C114 1.09", "Al109": "N107 1.89, N85 2.04, C110 2.01, C118 2.01", "C114": "H117 1.09, H115 1.09, H108 1.09, H116 1.09"}, "bader_charges_e": {"N85": -1.65, "N107": -1.76, "H108": 0.01, "Al109": 2.44, "C114": 0.0}, "moments_muB": {"cell": 1.36, "N85": 0.0, "N107": 0.04, "H108": 0.0, "Al109": 0.01, "C114": 0.0}, "work_function_eV": 3.92, "dipole_e_Å": 0.65, "other_bonds_since_the_reactants": "N107–Al109 formed"}, {"state": "the surface after the step", "is": "a minimum", "lengths_Å": {"Al109–N85": 2.04}, "stiff_vibrations_per_cm": [3376], "bonded_neighbours_Å": {"N85": "H86 1.02, Al109 2.04, Ta77 2.15, Ta73 2.17, Ta74 2.30", "N107": "Al109 1.89, Ta84 2.06, Ta76 2.08, Ta73 2.11", "Al109": "N107 1.89, N85 2.04, C110 2.01, C118 2.01"}, "bader_charges_e": {"N85": -1.65, "N107": -1.76, "Al109": 2.44}, "moments_muB": {"cell": 0.4, "N85": 0.0, "N107": -0.01, "Al109": 0.0}, "work_function_eV": 3.98, "cell's_moment_by_method_muB": {"r²SCAN+rVV10": 0.4, "rev-vdW-DF2": 0.0, "RPBE": 0.0}, "dipole_e_Å": 0.62, "other_bonds_since_the_reactants": "N107–Al109 formed"}, {"state": "the leaving gas", "is": "a molecule of CH₄", "lengths_Å": {"H108–C114": 1.09}, "bonded_neighbours_Å": {"H108": "C114 1.09", "C114": "H108 1.09, H117 1.09, H115 1.09, H116 1.09"}, "bader_charges_e": {"H108": -0.01, "C114": 0.02}, "homo_lumo_gap_eV": {"r²SCAN+rVV10": 9.74}}]}, "structures": {"about": "Positions in Å of the reacting groups and the atoms that hold them, with the vacuum along +z. The slab is periodic in its plane, so two bonded atoms may be printed a cell apart. The minima and saddles are r²SCAN+rVV10's.", "the path's start": "Ta73 -2.54 4.38 14.66; Ta74 -2.56 7.33 14.64; Ta76 -0.02 2.92 14.65; Ta77 0.00 5.83 14.64; Ta84 -2.54 1.46 14.62; N85 -1.68 5.89 15.87; H86 -1.68 5.94 16.88; N107 -1.64 3.00 16.06; H108 -1.96 2.11 16.51; Al109 -1.53 3.45 18.06; C110 0.11 4.33 18.77; H111 -0.08 4.34 19.85; H112 0.28 5.38 18.50; H113 1.07 3.80 18.66; C114 -1.62 1.58 18.80; H115 -0.75 0.95 18.56; H116 -2.52 1.01 18.55; H117 -1.62 1.67 19.89; C118 -3.09 4.47 18.76; H119 -4.05 3.93 18.73; H120 -2.88 4.61 19.83; H121 -3.27 5.48 18.37", "the saddle": "Ta73 -2.54 4.39 14.67; Ta74 -2.55 7.33 14.63; Ta76 -0.03 2.93 14.65; Ta77 -0.01 5.85 14.64; Ta84 -2.53 1.49 14.65; N85 -1.69 5.87 15.90; H86 -1.68 6.11 16.89; N107 -1.68 2.93 15.99; H108 -1.68 2.14 17.01; Al109 -1.71 3.72 17.77; C110 -0.13 4.47 18.70; H111 -0.41 4.53 19.76; H112 0.17 5.48 18.41; H113 0.77 3.84 18.68; C114 -1.65 1.66 18.44; H115 -0.77 1.02 18.38; H116 -2.55 1.03 18.45; H117 -1.61 2.12 19.44; C118 -3.33 4.35 18.74; H119 -4.22 3.71 18.65; H120 -3.06 4.34 19.80; H121 -3.64 5.38 18.52", "the path's end": "Ta73 -2.56 4.40 14.63; Ta74 -2.54 7.32 14.64; Ta76 -0.04 2.94 14.65; Ta77 -0.01 5.86 14.65; Ta84 -2.52 1.51 14.68; N85 -1.64 5.74 16.06; H86 -1.93 6.45 16.74; N107 -1.70 2.95 15.90; H108 -2.11 1.48 18.41; Al109 -1.60 4.16 17.35; C110 -0.05 4.00 18.61; H111 -0.46 3.72 19.59; H112 0.47 4.96 18.78; H113 0.72 3.26 18.38; C114 -1.80 0.79 19.20; H115 -0.76 0.52 19.05; H116 -2.42 -0.10 19.17; H117 -1.91 1.28 20.17; C118 -3.15 4.39 18.61; H119 -3.87 3.57 18.60; H120 -2.76 4.43 19.64; H121 -3.72 5.31 18.48"}, "notes_on_the_results": {"doubts": ["The program warned of the electronic state or energy of the path's start (changed order, unconfirmed state).", "The program warned of the electronic state or energy of the saddle (changed order, unconfirmed state).", "The single point of the path's end has a force of 0.12 eV/Å, where the run that made its structure had 0.02.", "The program warned of the electronic state or energy of the path's end (unconfirmed state).", "The program warned of the electronic state or energy of the surface after the step (changed order, unconfirmed state)."]}, "run_times": ["search for the step's paths with the learned potential PET-MAD and D3(BJ) (121 atoms): 3,812 s on 16 vCPUs (AMD EPYC).", "first guesses at the step's saddles with the learned potential PET-MAD and D3(BJ) (121 atoms): 403 s on 16 vCPUs (AMD EPYC).", "searches for saddles and their ends with a learned potential, and not DFT, 3 runs (121 atoms): 8 to 203 s each on one shared H100.", "turning groups about their bonds, with no energies: 2 s on 4 vCPUs (AMD EPYC).", "relaxations with a learned potential, and not DFT, 2 runs (116 to 121 atoms): 13 to 37 s each on one shared H100.", "checks of the proposed structures with the learned potential PET-MAD and D3(BJ), 2 runs (121 atoms): 30 to 243 s each on 8 vCPUs (AMD EPYC, Intel Xeon).", "r²SCAN+rVV10 relaxation in our DFT code, with the learned potential PET-MAD choosing the steps, 6 runs (108 to 116 atoms): 159 to 11,049 s each on 16 vCPUs (AMD EPYC, Intel Xeon).", "r²SCAN+rVV10 single point in our DFT code, with a search for lower electronic states, 6 runs (108 to 116 atoms): 4,802 to 11,345 s each on 16 vCPUs (AMD EPYC, Intel Xeon).", "r²SCAN+rVV10 relaxation of a molecule in our DFT code, with the learned potential PET-MAD choosing the steps, 3 runs (5 to 13 atoms): 18 to 21 s each on 8 vCPUs (AMD EPYC, Intel Xeon).", "r²SCAN+rVV10 single point of a molecule in our DFT code, with a search for lower electronic states, 3 runs (5 to 13 atoms): 20 to 33 s each on 8 vCPUs (AMD EPYC, Intel Xeon).", "r²SCAN+rVV10 search for saddles and their ends in our DFT code, with the learned potential PET-MAD choosing the steps (121 atoms): 50,277 s on 32 vCPUs (Intel Xeon).", "r²SCAN+rVV10 single point in our DFT code, with a search for lower electronic states, 7 runs (121 atoms): 2,744 to 11,218 s each on 32 vCPUs (AMD EPYC, Intel Xeon).", "r²SCAN+rVV10 relaxation in our DFT code, with the learned potential PET-MAD choosing the steps, 4 runs (121 atoms): 2,570 to 9,558 s each on 32 vCPUs (AMD EPYC, Intel Xeon).", "search for the lowest product with the learned potential PET-MAD and D3(BJ) (121 atoms): 429 s on 16 vCPUs (AMD EPYC).", "rev-vdW-DF2 single point of a molecule in our DFT code, with a search for lower electronic states, 2 runs (5 to 13 atoms): 16 to 26 s each on 8 vCPUs (AMD EPYC, Intel Xeon).", "RPBE single point of a molecule in our DFT code, with a search for lower electronic states, 2 runs (5 to 13 atoms): 9 to 13 s each on 8 vCPUs (AMD EPYC, Intel Xeon).", "rev-vdW-DF2 single point in our DFT code, with a search for lower electronic states (108 atoms): 501 s on 16 vCPUs (AMD EPYC).", "RPBE single point in our DFT code, with a search for lower electronic states (108 atoms): 871 s on 16 vCPUs (AMD EPYC 9755).", "rev-vdW-DF2 single points on 4 structures in our DFT code, with a search for lower electronic states (121 atoms): 1,955 s on 32 vCPUs (Intel Xeon).", "RPBE single points on 4 structures in our DFT code, with a search for lower electronic states (121 atoms): 3,267 s on 32 vCPUs (Intel Xeon).", "r²SCAN+rVV10 force constants by finite differences in our DFT code, 2 runs (108 to 116 atoms): 4,202 to 13,714 s each on 16 vCPUs (AMD EPYC 9755, Intel Xeon 6975P-C).", "r²SCAN+rVV10 force constants by finite differences in our DFT code, 3 runs (121 atoms): 7,786 to 9,993 s each on 32 vCPUs (AMD EPYC, Intel Xeon).", "r²SCAN+rVV10 force constants by finite differences in our DFT code, 2 runs (5 to 13 atoms): 132 to 138 s each on 8 vCPUs (AMD EPYC, Intel Xeon)."]}